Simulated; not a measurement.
{"material": "Pt₂Ga₃ on AlGaSb₂(110)", "family": "metallic compounds on III–V and II–VI semiconductors", "design": {"semiconductor": "AlGaSb2", "face": "(110)", "contact": "Pt2Ga3"}, "name": "Pt₂Ga₃ on AlGaSb₂(110)", "semiconductor": "AlGaSb2", "semiconductor_face": "(110)", "contact": "Pt2Ga3", "contact_structure": "relaxed from COD 7221119", "contact_space_group": "P-3m1", "spin": "none, so any magnetic order is left out", "terminating_element": null, "segregated_element": null, "method": "Periodic cells of alternating semiconductor and contact, each with two interfaces and its own orientation of the contact, which takes the strain. The learned potential PET-MAD chose each cell's endings and arrangement. Our DFT code then relaxed all but the semiconductor's middle in r²SCAN (PAW, 480 eV). A barrier joins r²SCAN's Fermi level to the bulk's HSE06 band edges through the electrostatic potential in that middle, with spin–orbit coupling in the valence edge. It and the interface energy are means of the cell's two interfaces. The interface energy is against the bulk semiconductor and the strained contact, whose strain energy is the learned potential's, at the chemical potentials given, which are in the middle of any range that is left free, and against the pure element for any added atoms. That with no reservoir has each cell at the potentials that favour it least, of those that the two crystals allow with the difference between the two mixed elements held as given. A relaxation has settled once its forces are under 0.12 eV/Å and the next step promises under 0.03 eV, or once they are under 0.35 eV/Å and two steps have gained under 0.03 eV.", "check_against_measurements": {"summary": "This method failed its comparison with measurements on such contacts. Against 47 published barriers of cleanly laid contacts on III–V crystals, nearly all pure metals and two on an antimony-covered face, it was 0.30 eV off (root mean square), and 0.19 eV too low on average. The difference between two contacts on one crystal was 0.22 eV off, which is worse than the 0.17 eV of predicting none, though the difference between two semiconductors under one metal did beat that. These compounds, the ordered alloys and interface energies are unchecked. So these values are this method's, and aren't known to be a real contact's.", "properties": {}}, "notes": ["every interface is clean and at 0 K; the search lets the outer 3 to 4 Å of each crystal mix, which for a reactive metal can take up most or all of the contact, as that may be only 11 Å thick", "the search is short and can miss the lowest arrangement, and the barriers have no image lowering or band bending", "the k-mesh is shifted to leave out the zone's centre, so states at a band's very edge aren't sampled; a negative barrier means that the Fermi level lies in the band, and its size is rough", "VASP supplied the band edges' small steps from the k-mesh to the true extrema, and the spin–orbit shift", "the two mixed elements' chemical potentials differ as the energies of formation of AlSb and GaSb do, or as nearly as the contact allows", "AlGaSb₂ is an ordered crystal, which stands for the alloy with equal parts", "a parent compound's calculated gap is 0.2 to 0.4 eV too narrow, so this crystal's is probably narrower than the real alloy's"], "electron_barrier_eV": 0.51, "hole_barrier_eV": 0.34, "hse06_band_gap_eV": 0.85, "interface_energy_J_per_m2": 0.51, "interface_energy_with_no_reservoir_J_per_m2": 0.54, "values_are": "means over the cells", "cells_without_a_result": 0, "barrier_standard_error_eV": 0.1, "barrier_standard_error_is": "from the 0.14 eV by which such a contact's cells usually scatter", "chemical_potentials_against_the_elements_eV": {"Al": -0.3, "Ga": -0.23, "Sb": -0.23, "Pt": -1.26}, "cells": [{"contact_face": "(01-11)", "contact_strains_percent": [2.6, -3.9], "area_angstrom2": 107.2, "formula": "Al28Ga76Pt33Sb52", "electron_barrier_eV": 0.49, "hole_barrier_eV": 0.36, "interface_energy_J_per_m2": 0.53, "rough_electron_barriers_at_the_semiconductors_upper_and_lower_faces_from_the_field_in_its_middle_eV": [0.35, 0.62], "k_mesh": [4, 2, 1], "largest_force_eV_per_angstrom": 0.048, "relaxation_settled": true, "thickest_mixed_layer_angstrom": 0.0, "contact_atoms": 85, "contact_atoms_over_3.6_angstrom_from_the_semiconductors": 56, "structure_from_the_learned_potential": {"lattice_angstrom": [[8.716, 0.0, 0.0], [0.0, 12.304, 0.0], [-1.098, 5.261, 41.07]], "species": ["Ga", "Ga", "Ga", "Ga", "Ga", "Ga", "Ga", "Ga", "Pt", "Pt", "Pt", "Pt", "Ga", "Ga", "Ga", "Ga", "Pt", "Pt", "Pt", "Pt", "Ga", "Ga", "Ga", "Ga", "Al", "Al", "Al", "Al", "Sb", "Sb", "Sb", "Sb", "Sb", "Sb", "Sb", "Sb", "Ga", "Ga", "Ga", "Ga", "Al", "Al", "Al", "Al", "Sb", "Sb", "Sb", "Sb", "Sb", "Sb", "Sb", "Sb", "Ga", "Ga", "Ga", "Ga", "Sb", "Al", "Sb", "Al", "Sb", "Al", "Sb", "Al", "Ga", "Sb", "Ga", "Sb", "Ga", "Sb", "Ga", "Sb", "Sb", "Al", "Sb", "Al", "Sb", "Al", "Sb", "Al", "Ga", "Sb", "Ga", "Sb", "Ga", "Sb", "Ga", "Sb", "Sb", "Al", "Sb", "Al", "Sb", "Al", "Sb", "Al", "Ga", "Sb", "Ga", "Sb", "Ga", "Sb", "Ga", "Sb", "Sb", "Sb", "Sb", "Sb", "Al", "Al", "Al", "Al", "Ga", "Ga", "Ga", "Ga", "Sb", "Sb", "Sb", "Sb", "Sb", "Sb", "Sb", "Sb", "Al", "Al", "Al", "Al", "Pt", "Ga", "Ga", "Ga", "Ga", "Ga", "Ga", "Ga", "Ga", "Pt", "Pt", "Pt", "Pt", "Ga", "Ga", "Ga", "Ga", "Pt", "Pt", "Pt", "Pt", "Ga", "Ga", "Ga", "Ga", "Ga", "Ga", "Ga", "Ga", "Pt", "Pt", "Pt", "Pt", "Ga", "Ga", "Ga", "Ga", "Pt", "Pt", "Pt", "Pt", "Ga", "Ga", "Ga", "Ga", "Ga", "Ga", "Ga", "Ga", "Pt", "Pt", "Pt", "Pt", "Ga", "Ga", "Ga", "Ga", "Pt", "Pt", "Pt", "Pt"], "cartesian_positions_angstrom": [[7.608, 6.938, -18.71], [3.25, 6.935, -18.711], [5.486, 0.79, -18.705], [1.13, 0.79, -18.705], [3.388, 4.424, -17.615], [7.747, 4.427, -17.612], [5.354, 10.568, -17.601], [0.996, 10.569, -17.602], [3.173, 9.062, -17.096], [7.532, 9.062, -17.098], [1.217, 2.916, -17.102], [5.571, 2.915, -17.102], [5.431, 7.685, -16.587], [1.072, 7.684, -16.587], [3.314, 1.538, -16.586], [7.671, 1.538, -16.581], [3.334, 6.429, -15.942], [7.692, 6.428, -15.942], [5.411, 0.277, -15.943], [1.052, 0.278, -15.943], [5.564, 5.085, -15.886], [1.207, 5.085, -15.885], [7.536, 11.235, -15.882], [3.178, 11.236, -15.882], [3.008, 8.728, -14.548], [7.368, 8.726, -14.549], [1.374, 2.577, -14.551], [5.732, 2.578, -14.551], [3.698, 4.552, -13.922], [8.056, 4.551, -13.922], [5.043, 10.702, -13.92], [0.685, 10.702, -13.92], [6.575, 7.724, -12.084], [2.216, 7.724, -12.085], [2.165, 1.576, -12.086], [6.523, 1.576, -12.086], [0.028, 0.014, -11.892], [4.351, 6.163, -11.889], [8.709, 6.162, -11.889], [4.387, 12.318, -11.892], [2.229, 3.09, -9.864], [2.139, 9.243, -9.865], [6.497, 9.243, -9.865], [6.587, 3.09, -9.864], [8.673, 10.773, -9.75], [0.055, 4.617, -9.746], [4.415, 4.618, -9.747], [4.313, 10.772, -9.75], [2.179, 1.559, -7.66], [2.186, 7.713, -7.66], [6.544, 7.713, -7.66], [6.537, 1.56, -7.66], [8.711, 0.027, -7.599], [4.353, 0.027, -7.599], [0.011, 6.18, -7.598], [4.369, 6.18, -7.599], [8.716, 10.772, -5.448], [6.537, 9.228, -5.448], [8.716, 4.62, -5.448], [6.537, 3.076, -5.448], [4.358, 10.772, -5.448], [2.179, 9.228, -5.448], [4.358, 4.62, -5.448], [2.179, 3.076, -5.448], [8.716, 0.0, -3.269], [6.537, 7.684, -3.269], [8.716, 6.152, -3.269], [6.537, 1.532, -3.269], [4.358, 0.0, -3.269], [2.179, 7.684, -3.269], [4.358, 6.152, -3.269], [2.179, 1.532, -3.269], [8.716, 10.772, -1.09], [6.537, 9.228, -1.09], [8.716, 4.62, -1.09], [6.537, 3.076, -1.09], [4.358, 10.772, -1.09], [2.179, 9.228, -1.09], [4.358, 4.62, -1.09], [2.179, 3.076, -1.09], [8.716, 0.0, 1.09], [6.537, 7.684, 1.09], [8.716, 6.152, 1.09], [6.537, 1.532, 1.09], [4.358, 0.0, 1.09], [2.179, 7.684, 1.09], [4.358, 6.152, 1.09], [2.179, 1.532, 1.09], [8.716, 10.772, 3.269], [6.537, 9.228, 3.269], [8.716, 4.62, 3.269], [6.537, 3.076, 3.269], [4.358, 10.772, 3.269], [2.179, 9.228, 3.269], [4.358, 4.62, 3.269], [2.179, 3.076, 3.269], [8.716, 0.0, 5.448], [6.537, 7.684, 5.448], [8.716, 6.152, 5.448], [6.537, 1.532, 5.448], [4.358, 0.0, 5.448], [2.179, 7.684, 5.448], [4.358, 6.152, 5.448], [2.179, 1.532, 5.448], [0.024, 4.61, 7.55], [4.329, 4.61, 7.551], [4.349, 10.685, 7.592], [0.003, 10.686, 7.592], [2.176, 3.087, 7.596], [6.533, 3.114, 7.612], [6.534, 9.158, 7.716], [2.175, 9.144, 7.748], [4.336, 0.079, 9.585], [0.008, 0.078, 9.588], [4.312, 6.078, 9.73], [0.051, 6.073, 9.732], [6.532, 1.53, 9.731], [2.174, 1.586, 9.764], [6.541, 7.558, 9.976], [2.176, 7.804, 10.201], [0.014, 4.243, 11.669], [4.342, 4.249, 11.669], [4.32, 11.274, 11.946], [0.034, 11.273, 11.948], [6.535, 2.717, 12.171], [0.218, 8.662, 12.276], [2.18, 2.742, 12.258], [4.146, 8.666, 12.282], [6.537, 7.932, 12.58], [6.533, 12.131, 13.219], [2.177, 12.131, 13.248], [7.891, 5.912, 13.506], [5.186, 5.912, 13.507], [6.54, 9.58, 14.434], [4.352, 3.329, 14.492], [0.013, 3.331, 14.493], [2.182, 9.446, 14.46], [6.541, 1.969, 14.562], [2.183, 1.96, 14.61], [0.048, 8.059, 14.682], [4.322, 8.06, 14.687], [2.182, 6.76, 15.306], [-0.002, 0.726, 15.348], [4.362, 0.726, 15.349], [6.545, 7.078, 15.662], [6.536, 11.616, 15.805], [2.178, 11.575, 15.794], [4.347, 5.398, 15.907], [0.013, 5.4, 15.909], [2.18, 3.908, 16.269], [4.341, 10.075, 16.243], [6.537, 3.918, 16.262], [0.014, 10.075, 16.243], [2.181, 1.38, 17.413], [4.32, 7.517, 17.478], [6.54, 1.388, 17.413], [0.058, 7.517, 17.481], [4.364, 12.217, 17.801], [6.541, 6.033, 17.919], [0.006, 12.217, 17.8], [2.184, 6.048, 17.866], [6.543, 10.842, 18.302], [0.004, 4.672, 18.371], [2.185, 10.862, 18.316], [4.356, 4.674, 18.371], [2.176, 3.33, 18.945], [4.37, 9.521, 18.915], [6.534, 3.331, 18.943], [0.003, 9.522, 18.914], [4.351, 1.875, 19.317], [6.554, 8.05, 19.336], [-0.011, 1.875, 19.317], [2.196, 8.047, 19.336], [4.354, 11.672, 20.463], [6.55, 5.506, 20.515], [-0.008, 11.673, 20.463], [2.192, 5.508, 20.491], [6.54, 10.22, 20.846], [0.008, 4.052, 20.875], [2.181, 10.218, 20.841], [4.359, 4.051, 20.876], [0.031, 8.838, 21.422], [2.154, 2.666, 21.438], [4.392, 8.837, 21.423], [6.512, 2.671, 21.435], [4.313, 1.332, 21.975], [6.593, 7.502, 21.983], [-0.045, 1.333, 21.975], [2.233, 7.498, 21.972]]}, "structure_relaxed_in_r2scan": {"lattice_angstrom": [[8.716, 0.0, 0.0], [0.0, 12.304, 0.0], [-1.104, 5.249, 41.115]], "species": ["Ga", "Ga", "Ga", "Ga", "Ga", "Ga", "Ga", "Ga", "Pt", "Pt", "Pt", "Pt", "Ga", "Ga", "Ga", "Ga", "Pt", "Pt", "Pt", "Pt", "Ga", "Ga", "Ga", "Ga", "Al", "Al", "Al", "Al", "Sb", "Sb", "Sb", "Sb", "Sb", "Sb", "Sb", "Sb", "Ga", "Ga", "Ga", "Ga", "Al", "Al", "Al", "Al", "Sb", "Sb", "Sb", "Sb", "Sb", "Sb", "Sb", "Sb", "Ga", "Ga", "Ga", "Ga", "Sb", "Al", "Sb", "Al", "Sb", "Al", "Sb", "Al", "Ga", "Sb", "Ga", "Sb", "Ga", "Sb", "Ga", "Sb", "Sb", "Al", "Sb", "Al", "Sb", "Al", "Sb", "Al", "Ga", "Sb", "Ga", "Sb", "Ga", "Sb", "Ga", "Sb", "Sb", "Al", "Sb", "Al", "Sb", "Al", "Sb", "Al", "Ga", "Sb", "Ga", "Sb", "Ga", "Sb", "Ga", "Sb", "Sb", "Sb", "Sb", "Sb", "Al", "Al", "Al", "Al", "Ga", "Ga", "Ga", "Ga", "Sb", "Sb", "Sb", "Sb", "Sb", "Sb", "Sb", "Sb", "Al", "Al", "Al", "Al", "Pt", "Ga", "Ga", "Ga", "Ga", "Ga", "Ga", "Ga", "Ga", "Pt", "Pt", "Pt", "Pt", "Ga", "Ga", "Ga", "Ga", "Pt", "Pt", "Pt", "Pt", "Ga", "Ga", "Ga", "Ga", "Ga", "Ga", "Ga", "Ga", "Pt", "Pt", "Pt", "Pt", "Ga", "Ga", "Ga", "Ga", "Pt", "Pt", "Pt", "Pt", "Ga", "Ga", "Ga", "Ga", "Ga", "Ga", "Ga", "Ga", "Pt", "Pt", "Pt", "Pt", "Ga", "Ga", "Ga", "Ga", "Pt", "Pt", "Pt", "Pt"], "cartesian_positions_angstrom": [[7.616, 6.909, -18.705], [3.258, 6.906, -18.704], [5.49, 0.763, -18.704], [1.133, 0.765, -18.705], [3.361, 4.431, -17.642], [7.719, 4.433, -17.638], [5.38, 10.574, -17.633], [1.019, 10.574, -17.634], [3.187, 9.097, -17.118], [7.545, 9.094, -17.123], [1.199, 2.946, -17.128], [5.551, 2.945, -17.126], [5.429, 7.678, -16.649], [1.072, 7.676, -16.65], [3.312, 1.537, -16.644], [7.668, 1.535, -16.639], [3.307, 6.449, -15.965], [7.664, 6.448, -15.967], [5.434, 0.3, -15.967], [1.073, 0.301, -15.97], [5.545, 5.092, -15.857], [1.19, 5.091, -15.855], [7.549, 11.244, -15.857], [3.189, 11.247, -15.851], [3.055, 8.678, -14.576], [7.416, 8.675, -14.58], [1.331, 2.536, -14.578], [5.69, 2.538, -14.576], [3.724, 4.549, -13.902], [8.082, 4.546, -13.903], [5.009, 10.711, -13.901], [0.652, 10.712, -13.903], [6.62, 7.726, -12.084], [2.261, 7.725, -12.083], [2.114, 1.578, -12.083], [6.472, 1.578, -12.082], [-0.026, 0.018, -11.882], [4.4, 6.164, -11.883], [8.758, 6.163, -11.883], [4.332, 12.322, -11.881], [2.223, 3.086, -9.854], [2.148, 9.237, -9.855], [6.507, 9.237, -9.856], [6.581, 3.086, -9.854], [8.678, 10.775, -9.746], [0.051, 4.623, -9.743], [4.41, 4.623, -9.743], [4.32, 10.775, -9.746], [2.189, 1.545, -7.649], [2.177, 7.698, -7.649], [6.535, 7.698, -7.649], [6.547, 1.545, -7.649], [8.721, 0.018, -7.599], [4.363, 0.018, -7.599], [0.003, 6.171, -7.598], [4.361, 6.171, -7.598], [8.716, 10.772, -5.448], [6.537, 9.228, -5.448], [8.716, 4.62, -5.448], [6.537, 3.076, -5.448], [4.358, 10.772, -5.448], [2.179, 9.228, -5.448], [4.358, 4.62, -5.448], [2.179, 3.076, -5.448], [8.716, 0.0, -3.269], [6.537, 7.684, -3.269], [8.716, 6.152, -3.269], [6.537, 1.532, -3.269], [4.358, 0.0, -3.269], [2.179, 7.684, -3.269], [4.358, 6.152, -3.269], [2.179, 1.532, -3.269], [8.716, 10.772, -1.09], [6.537, 9.228, -1.09], [8.716, 4.62, -1.09], [6.537, 3.076, -1.09], [4.358, 10.772, -1.09], [2.179, 9.228, -1.09], [4.358, 4.62, -1.09], [2.179, 3.076, -1.09], [8.716, 0.0, 1.09], [6.537, 7.684, 1.09], [8.716, 6.152, 1.09], [6.537, 1.532, 1.09], [4.358, 0.0, 1.09], [2.179, 7.684, 1.09], [4.358, 6.152, 1.09], [2.179, 1.532, 1.09], [8.716, 10.772, 3.269], [6.537, 9.228, 3.269], [8.716, 4.62, 3.269], [6.537, 3.076, 3.269], [4.358, 10.772, 3.269], [2.179, 9.228, 3.269], [4.358, 4.62, 3.269], [2.179, 3.076, 3.269], [8.716, 0.0, 5.448], [6.537, 7.684, 5.448], [8.716, 6.152, 5.448], [6.537, 1.532, 5.448], [4.358, 0.0, 5.448], [2.179, 7.684, 5.448], [4.358, 6.152, 5.448], [2.179, 1.532, 5.448], [0.024, 4.622, 7.549], [4.334, 4.623, 7.549], [4.343, 10.696, 7.58], [0.014, 10.696, 7.579], [2.18, 3.092, 7.599], [6.537, 3.119, 7.617], [6.537, 9.182, 7.715], [2.178, 9.14, 7.753], [4.336, 0.094, 9.558], [0.021, 0.094, 9.558], [4.318, 6.096, 9.726], [0.044, 6.095, 9.724], [6.537, 1.535, 9.728], [2.179, 1.598, 9.771], [6.54, 7.585, 9.97], [2.179, 7.803, 10.202], [0.013, 4.27, 11.646], [4.348, 4.27, 11.647], [4.321, 11.294, 11.932], [0.033, 11.293, 11.932], [6.539, 2.731, 12.168], [0.196, 8.696, 12.322], [2.18, 2.786, 12.269], [4.174, 8.696, 12.323], [6.543, 7.906, 12.575], [6.535, 12.142, 13.218], [2.176, 12.184, 13.242], [7.922, 5.912, 13.512], [5.164, 5.913, 13.509], [6.54, 9.528, 14.498], [4.36, 3.309, 14.542], [0.006, 3.308, 14.546], [2.182, 9.458, 14.466], [6.541, 1.987, 14.544], [2.182, 1.992, 14.611], [0.049, 8.067, 14.701], [4.312, 8.067, 14.7], [2.185, 6.737, 15.261], [-0.004, 0.705, 15.358], [4.361, 0.707, 15.358], [6.543, 6.993, 15.628], [6.534, 11.622, 15.776], [2.177, 11.6, 15.779], [4.328, 5.397, 15.895], [0.05, 5.395, 15.899], [2.186, 3.892, 16.313], [4.343, 10.086, 16.25], [6.542, 3.917, 16.291], [0.019, 10.085, 16.251], [2.175, 1.382, 17.41], [4.321, 7.516, 17.468], [6.533, 1.378, 17.416], [0.057, 7.514, 17.47], [4.357, 12.215, 17.805], [6.544, 6.034, 17.929], [-0.003, 12.213, 17.804], [2.188, 6.042, 17.86], [6.538, 10.868, 18.329], [0.015, 4.694, 18.387], [2.178, 10.876, 18.337], [4.357, 4.695, 18.387], [2.185, 3.316, 18.954], [4.358, 9.516, 18.898], [6.544, 3.323, 18.93], [0.001, 9.513, 18.9], [4.352, 1.881, 19.332], [6.547, 8.063, 19.344], [-0.003, 1.88, 19.333], [2.192, 8.046, 19.349], [4.354, 11.636, 20.476], [6.55, 5.47, 20.528], [-0.011, 11.636, 20.476], [2.192, 5.47, 20.501], [6.534, 10.201, 20.844], [0.011, 4.028, 20.873], [2.176, 10.195, 20.844], [4.37, 4.026, 20.874], [0.028, 8.817, 21.424], [2.157, 2.644, 21.446], [4.387, 8.819, 21.424], [6.516, 2.643, 21.43], [4.31, 1.302, 21.984], [6.591, 7.479, 21.994], [-0.046, 1.304, 21.984], [2.234, 7.471, 21.979]]}}, {"contact_face": "(0001)", "contact_strains_percent": [4.5, -6.2], "area_angstrom2": 107.2, "formula": "Al28Ga86Pt42Sb50", "electron_barrier_eV": 0.54, "hole_barrier_eV": 0.31, "interface_energy_J_per_m2": 0.49, "rough_electron_barriers_at_the_semiconductors_upper_and_lower_faces_from_the_field_in_its_middle_eV": [0.67, 0.41], "k_mesh": [4, 2, 1], "largest_force_eV_per_angstrom": 0.06, "relaxation_settled": true, "thickest_mixed_layer_angstrom": 0.0, "contact_atoms": 103, "contact_atoms_over_3.6_angstrom_from_the_semiconductors": 70, "structure_from_the_learned_potential": {"lattice_angstrom": [[4.358, 6.152, 0.0], [-13.075, 6.152, 0.0], [5.116, -5.062, 43.261]], "species": ["Ga", "Ga", "Ga", "Ga", "Ga", "Ga", "Ga", "Ga", "Ga", "Ga", "Ga", "Ga", "Ga", "Ga", "Pt", "Pt", "Pt", "Pt", "Pt", "Pt", "Pt", "Al", "Al", "Al", "Al", "Sb", "Sb", "Sb", "Ga", "Ga", "Sb", "Sb", "Sb", "Sb", "Ga", "Ga", "Sb", "Al", "Sb", "Al", "Al", "Al", "Sb", "Sb", "Sb", "Ga", "Ga", "Sb", "Sb", "Sb", "Ga", "Ga", "Sb", "Al", "Sb", "Al", "Sb", "Al", "Sb", "Al", "Ga", "Sb", "Ga", "Sb", "Ga", "Sb", "Ga", "Sb", "Sb", "Al", "Sb", "Al", "Sb", "Al", "Sb", "Al", "Ga", "Sb", "Ga", "Sb", "Ga", "Sb", "Ga", "Sb", "Sb", "Al", "Sb", "Al", "Sb", "Al", "Sb", "Al", "Ga", "Sb", "Ga", "Sb", "Ga", "Sb", "Ga", "Sb", "Sb", "Al", "Sb", "Al", "Sb", "Al", "Al", "Sb", "Ga", "Sb", "Ga", "Sb", "Sb", "Ga", "Sb", "Ga", "Sb", "Sb", "Ga", "Sb", "Ga", "Ga", "Ga", "Ga", "Al", "Ga", "Al", "Al", "Al", "Pt", "Pt", "Pt", "Pt", "Pt", "Pt", "Pt", "Ga", "Ga", "Ga", "Ga", "Ga", "Ga", "Ga", "Ga", "Ga", "Ga", "Ga", "Ga", "Ga", "Ga", "Pt", "Pt", "Pt", "Pt", "Pt", "Pt", "Pt", "Ga", "Ga", "Ga", "Ga", "Ga", "Ga", "Ga", "Pt", "Pt", "Pt", "Pt", "Pt", "Pt", "Pt", "Ga", "Ga", "Ga", "Ga", "Ga", "Ga", "Ga", "Ga", "Ga", "Ga", "Ga", "Ga", "Ga", "Ga", "Pt", "Pt", "Pt", "Pt", "Pt", "Pt", "Pt", "Ga", "Ga", "Ga", "Ga", "Ga", "Ga", "Ga", "Pt", "Pt", "Pt", "Pt", "Pt", "Pt", "Pt"], "cartesian_positions_angstrom": [[-3.783, 3.196, -17.614], [-6.914, 5.875, -17.653], [-6.281, 10.272, -17.634], [-0.674, 0.581, -17.509], [-3.202, 7.62, -17.434], [-0.018, 4.967, -17.357], [-10.05, 8.492, -17.4], [-5.586, 7.912, -16.079], [1.342, 7.034, -15.975], [-6.268, 3.517, -15.991], [-9.251, 6.181, -16.021], [-8.696, 10.449, -15.953], [-2.382, 5.343, -15.833], [0.661, 2.634, -15.813], [-3.818, 3.191, -15.167], [-6.921, 5.9, -15.203], [-6.312, 10.24, -15.174], [-0.701, 0.544, -15.005], [-3.238, 7.787, -14.858], [-10.02, 8.383, -14.828], [-0.091, 5.012, -14.769], [-0.842, 7.4, -14.484], [-11.443, 6.312, -14.478], [-7.568, 8.239, -14.302], [-1.516, 2.933, -14.25], [-4.594, 5.475, -14.102], [-8.412, 4.116, -13.847], [2.385, 4.628, -13.806], [0.011, 5.966, -12.29], [-0.13, 0.256, -12.266], [-10.571, 7.583, -12.187], [-2.216, 7.751, -12.072], [-2.307, 1.749, -11.949], [-6.622, 7.679, -11.822], [-8.558, 5.881, -11.715], [-4.369, 6.3, -11.623], [-8.733, 10.91, -9.999], [-10.824, 9.251, -9.968], [0.038, 4.608, -9.941], [-2.166, 9.214, -9.792], [-6.667, 9.271, -9.735], [-2.167, 3.131, -9.718], [-4.37, 4.602, -9.651], [-8.751, 4.466, -9.562], [-10.902, 7.745, -7.711], [-8.702, 12.291, -7.685], [0.043, 6.11, -7.678], [-2.14, 7.651, -7.638], [-2.157, 1.528, -7.608], [-6.582, 7.697, -7.598], [-8.752, 6.189, -7.558], [-4.376, 6.205, -7.556], [-8.716, 4.62, -5.448], [-6.537, 9.228, -5.448], [-4.358, 4.62, -5.448], [-6.537, 3.076, -5.448], [-8.716, 10.772, -5.448], [2.179, 3.076, -5.448], [0.0, 4.62, -5.448], [-2.179, 3.076, -5.448], [-8.716, 6.152, -3.269], [-6.537, 7.684, -3.269], [-4.358, 6.152, -3.269], [-2.179, 7.684, -3.269], [4.358, 6.152, -3.269], [-10.896, 7.684, -3.269], [0.0, 6.152, -3.269], [-2.179, 1.532, -3.269], [-8.716, 4.62, -1.09], [-6.537, 9.228, -1.09], [-4.358, 4.62, -1.09], [-6.537, 3.076, -1.09], [-8.716, 10.772, -1.09], [2.179, 3.076, -1.09], [0.0, 4.62, -1.09], [-2.179, 3.076, -1.09], [-8.716, 6.152, 1.09], [-6.537, 7.684, 1.09], [-4.358, 6.152, 1.09], [-2.179, 7.684, 1.09], [4.358, 6.152, 1.09], [-10.896, 7.684, 1.09], [0.0, 6.152, 1.09], [-2.179, 1.532, 1.09], [-8.716, 4.62, 3.269], [-6.537, 9.228, 3.269], [-4.358, 4.62, 3.269], [-6.537, 3.076, 3.269], [-8.716, 10.772, 3.269], [2.179, 3.076, 3.269], [0.0, 4.62, 3.269], [-2.179, 3.076, 3.269], [-8.716, 6.152, 5.448], [-6.537, 7.684, 5.448], [-4.358, 6.152, 5.448], [-2.179, 7.684, 5.448], [4.358, 6.152, 5.448], [-10.896, 7.684, 5.448], [0.0, 6.152, 5.448], [-2.179, 1.532, 5.448], [-4.319, 4.581, 7.57], [2.071, 3.191, 7.578], [-8.714, 10.747, 7.584], [-6.566, 9.2, 7.585], [-8.713, 4.515, 7.602], [-2.135, 9.165, 7.668], [-2.121, 3.046, 7.663], [-0.053, 4.778, 7.747], [-4.257, 6.308, 9.585], [-6.628, 7.515, 9.616], [4.224, 6.022, 9.816], [-2.182, 1.61, 9.965], [-2.129, 7.772, 10.01], [-8.275, 5.429, 10.052], [-11.421, 8.445, 10.102], [-0.033, 5.983, 10.346], [-10.682, 5.75, 11.294], [-9.534, 10.11, 11.426], [-0.518, 3.238, 11.452], [-4.452, 4.61, 11.561], [-7.12, 3.831, 11.59], [-7.012, 8.953, 11.735], [0.607, 5.152, 13.022], [-2.379, 7.539, 13.291], [-3.063, 3.046, 13.296], [0.028, 0.541, 13.439], [-6.108, 5.761, 13.504], [-5.472, 10.116, 13.528], [-9.221, 8.366, 13.561], [-0.694, 2.916, 13.944], [-10.635, 6.341, 13.956], [2.96, 4.635, 13.955], [-3.712, 5.487, 14.053], [-7.491, 3.696, 14.095], [-6.87, 8.055, 14.111], [-0.061, 7.292, 14.14], [-7.724, 10.459, 14.999], [1.623, 2.596, 14.971], [-1.357, 5.19, 15.043], [-8.301, 6.023, 15.04], [-4.498, 7.8, 15.072], [2.269, 6.993, 15.04], [-5.12, 3.455, 15.092], [-3.778, 5.486, 16.57], [-0.116, 7.258, 16.635], [-6.932, 8.124, 16.612], [-7.539, 3.707, 16.611], [2.995, 4.625, 16.5], [-10.695, 6.378, 16.496], [-0.715, 2.862, 16.515], [-5.171, 3.456, 17.638], [-1.441, 5.174, 17.604], [-8.336, 6.063, 17.571], [-4.554, 7.805, 17.619], [1.662, 2.559, 17.515], [-7.7, 10.504, 17.537], [2.295, 6.96, 17.57], [-6.001, 5.783, 18.446], [-2.243, 7.533, 18.521], [-9.102, 8.42, 18.427], [-5.384, 10.159, 18.429], [0.888, 4.897, 18.461], [0.258, 0.525, 18.443], [-2.847, 3.141, 18.483], [-3.679, 5.485, 19.431], [0.083, 7.238, 19.421], [-6.801, 8.114, 19.423], [-7.429, 3.734, 19.421], [3.198, 4.602, 19.397], [-10.52, 6.346, 19.408], [-0.529, 2.851, 19.408], [-5.037, 3.44, 20.413], [-1.288, 5.194, 20.409], [-8.15, 6.066, 20.414], [-4.418, 7.833, 20.416], [1.852, 2.544, 20.365], [-7.504, 10.46, 20.396], [2.468, 6.942, 20.391], [-3.732, 5.493, 21.926], [0.025, 7.257, 21.918], [-6.858, 8.118, 21.928], [-7.477, 3.732, 21.929], [3.153, 4.6, 21.892], [-10.573, 6.362, 21.905], [-0.598, 2.855, 21.897], [-5.104, 3.439, 22.903], [-1.356, 5.207, 22.914], [-8.235, 6.061, 22.923], [-4.472, 7.835, 22.911], [1.811, 2.551, 22.85], [-7.555, 10.464, 22.912], [2.428, 6.945, 22.895], [-5.91, 5.743, 23.827], [-2.178, 7.56, 23.848], [-8.996, 8.395, 23.898], [-5.229, 10.183, 23.88], [0.996, 4.915, 23.766], [0.42, 0.491, 23.821], [-2.768, 3.16, 23.864], [-3.606, 5.462, 24.771], [0.155, 7.304, 24.695], [-6.663, 8.048, 24.741], [-7.28, 3.752, 24.884], [3.278, 4.574, 24.751], [-10.363, 6.4, 24.911], [-0.389, 2.843, 24.651]]}, "structure_relaxed_in_r2scan": {"lattice_angstrom": [[4.358, 6.152, 0.0], [-13.075, 6.152, 0.0], [5.101, -5.064, 43.271]], "species": ["Ga", "Ga", "Ga", "Ga", "Ga", "Ga", "Ga", "Ga", "Ga", "Ga", "Ga", "Ga", "Ga", "Ga", "Pt", "Pt", "Pt", "Pt", "Pt", "Pt", "Pt", "Al", "Al", "Al", "Al", "Sb", "Sb", "Sb", "Ga", "Ga", "Sb", "Sb", "Sb", "Sb", "Ga", "Ga", "Sb", "Al", "Sb", "Al", "Al", "Al", "Sb", "Sb", "Sb", "Ga", "Ga", "Sb", "Sb", "Sb", "Ga", "Ga", "Sb", "Al", "Sb", "Al", "Sb", "Al", "Sb", "Al", "Ga", "Sb", "Ga", "Sb", "Ga", "Sb", "Ga", "Sb", "Sb", "Al", "Sb", "Al", "Sb", "Al", "Sb", "Al", "Ga", "Sb", "Ga", "Sb", "Ga", "Sb", "Ga", "Sb", "Sb", "Al", "Sb", "Al", "Sb", "Al", "Sb", "Al", "Ga", "Sb", "Ga", "Sb", "Ga", "Sb", "Ga", "Sb", "Sb", "Al", "Sb", "Al", "Sb", "Al", "Al", "Sb", "Ga", "Sb", "Ga", "Sb", "Sb", "Ga", "Sb", "Ga", "Sb", "Sb", "Ga", "Sb", "Ga", "Ga", "Ga", "Ga", "Al", "Ga", "Al", "Al", "Al", "Pt", "Pt", "Pt", "Pt", "Pt", "Pt", "Pt", "Ga", "Ga", "Ga", "Ga", "Ga", "Ga", "Ga", "Ga", "Ga", "Ga", "Ga", "Ga", "Ga", "Ga", "Pt", "Pt", "Pt", "Pt", "Pt", "Pt", "Pt", "Ga", "Ga", "Ga", "Ga", "Ga", "Ga", "Ga", "Pt", "Pt", "Pt", "Pt", "Pt", "Pt", "Pt", "Ga", "Ga", "Ga", "Ga", "Ga", "Ga", "Ga", "Ga", "Ga", "Ga", "Ga", "Ga", "Ga", "Ga", "Pt", "Pt", "Pt", "Pt", "Pt", "Pt", "Pt", "Ga", "Ga", "Ga", "Ga", "Ga", "Ga", "Ga", "Pt", "Pt", "Pt", "Pt", "Pt", "Pt", "Pt"], "cartesian_positions_angstrom": [[-3.79, 3.147, -17.624], [-6.951, 5.872, -17.666], [-6.286, 10.275, -17.631], [-0.721, 0.56, -17.477], [-3.207, 7.605, -17.4], [-0.015, 4.929, -17.326], [-10.055, 8.484, -17.387], [-5.588, 7.892, -16.078], [1.338, 7.028, -15.973], [-6.292, 3.487, -15.997], [-9.237, 6.178, -16.035], [-8.678, 10.396, -15.913], [-2.383, 5.333, -15.793], [0.679, 2.591, -15.768], [-3.83, 3.183, -15.155], [-6.92, 5.865, -15.219], [-6.274, 10.239, -15.166], [-0.714, 0.527, -14.951], [-3.243, 7.792, -14.791], [-9.978, 8.356, -14.798], [-0.082, 5.012, -14.743], [-0.855, 7.377, -14.512], [-11.427, 6.311, -14.498], [-7.534, 8.222, -14.323], [-1.503, 2.962, -14.291], [-4.595, 5.499, -14.091], [-8.397, 4.132, -13.796], [2.381, 4.584, -13.804], [-0.006, 5.96, -12.309], [-0.096, 0.268, -12.286], [-10.567, 7.569, -12.16], [-2.242, 7.758, -12.065], [-2.313, 1.735, -11.987], [-6.61, 7.675, -11.821], [-8.545, 5.894, -11.692], [-4.376, 6.291, -11.6], [-8.738, 10.936, -10.005], [-10.825, 9.264, -9.977], [0.033, 4.633, -9.944], [-2.174, 9.24, -9.79], [-6.672, 9.276, -9.74], [-2.164, 3.128, -9.742], [-4.369, 4.606, -9.63], [-8.763, 4.486, -9.547], [-10.899, 7.745, -7.715], [-8.701, 12.3, -7.682], [0.044, 6.109, -7.68], [-2.139, 7.648, -7.647], [-2.157, 1.529, -7.618], [-6.585, 7.701, -7.599], [-8.752, 6.195, -7.549], [-4.379, 6.212, -7.552], [-8.716, 4.62, -5.448], [-6.537, 9.228, -5.448], [-4.358, 4.62, -5.448], [-6.537, 3.076, -5.448], [-8.716, 10.772, -5.448], [2.179, 3.076, -5.448], [0.0, 4.62, -5.448], [-2.179, 3.076, -5.448], [-8.716, 6.152, -3.269], [-6.537, 7.684, -3.269], [-4.358, 6.152, -3.269], [-2.179, 7.684, -3.269], [4.358, 6.152, -3.269], [-10.896, 7.684, -3.269], [0.0, 6.152, -3.269], [-2.179, 1.532, -3.269], [-8.716, 4.62, -1.09], [-6.537, 9.228, -1.09], [-4.358, 4.62, -1.09], [-6.537, 3.076, -1.09], [-8.716, 10.772, -1.09], [2.179, 3.076, -1.09], [0.0, 4.62, -1.09], [-2.179, 3.076, -1.09], [-8.716, 6.152, 1.09], [-6.537, 7.684, 1.09], [-4.358, 6.152, 1.09], [-2.179, 7.684, 1.09], [4.358, 6.152, 1.09], [-10.896, 7.684, 1.09], [0.0, 6.152, 1.09], [-2.179, 1.532, 1.09], [-8.716, 4.62, 3.269], [-6.537, 9.228, 3.269], [-4.358, 4.62, 3.269], [-6.537, 3.076, 3.269], [-8.716, 10.772, 3.269], [2.179, 3.076, 3.269], [0.0, 4.62, 3.269], [-2.179, 3.076, 3.269], [-8.716, 6.152, 5.448], [-6.537, 7.684, 5.448], [-4.358, 6.152, 5.448], [-2.179, 7.684, 5.448], [4.358, 6.152, 5.448], [-10.896, 7.684, 5.448], [0.0, 6.152, 5.448], [-2.179, 1.532, 5.448], [-4.314, 4.608, 7.575], [2.083, 3.213, 7.569], [-8.703, 10.761, 7.568], [-6.565, 9.203, 7.577], [-8.715, 4.524, 7.576], [-2.128, 9.179, 7.654], [-2.11, 3.076, 7.634], [-0.044, 4.797, 7.733], [-4.267, 6.335, 9.582], [-6.644, 7.513, 9.587], [4.26, 6.01, 9.814], [-2.149, 1.6, 9.91], [-2.127, 7.798, 9.986], [-8.268, 5.404, 10.025], [-11.368, 8.526, 10.131], [-0.023, 5.986, 10.386], [-10.709, 5.814, 11.266], [-9.5, 10.157, 11.43], [-0.538, 3.178, 11.451], [-4.422, 4.604, 11.526], [-7.105, 3.817, 11.579], [-7.014, 8.905, 11.73], [0.585, 5.131, 13.053], [-2.388, 7.539, 13.276], [-3.079, 3.069, 13.339], [0.023, 0.555, 13.472], [-6.12, 5.746, 13.474], [-5.496, 10.103, 13.48], [-9.237, 8.338, 13.55], [-0.692, 2.929, 13.93], [-10.645, 6.324, 13.97], [2.97, 4.623, 13.97], [-3.727, 5.503, 14.04], [-7.512, 3.698, 14.075], [-6.883, 8.027, 14.099], [-0.075, 7.292, 14.134], [-7.698, 10.434, 15.037], [1.632, 2.608, 15.013], [-1.382, 5.201, 15.07], [-8.297, 6.019, 15.054], [-4.514, 7.827, 15.099], [2.248, 6.997, 15.055], [-5.13, 3.464, 15.12], [-3.767, 5.506, 16.574], [-0.095, 7.268, 16.64], [-6.891, 8.115, 16.613], [-7.519, 3.704, 16.606], [3.028, 4.639, 16.522], [-10.675, 6.388, 16.517], [-0.694, 2.865, 16.516], [-5.15, 3.481, 17.649], [-1.425, 5.184, 17.612], [-8.307, 6.08, 17.573], [-4.528, 7.816, 17.65], [1.677, 2.587, 17.547], [-7.665, 10.507, 17.556], [2.314, 6.99, 17.583], [-5.999, 5.777, 18.482], [-2.23, 7.521, 18.537], [-9.097, 8.409, 18.43], [-5.371, 10.149, 18.448], [0.886, 4.898, 18.484], [0.261, 0.516, 18.453], [-2.849, 3.139, 18.514], [-3.703, 5.443, 19.472], [0.07, 7.197, 19.454], [-6.832, 8.072, 19.455], [-7.443, 3.684, 19.444], [3.179, 4.573, 19.421], [-10.539, 6.294, 19.429], [-0.553, 2.814, 19.448], [-5.059, 3.416, 20.43], [-1.318, 5.173, 20.431], [-8.178, 6.039, 20.426], [-4.444, 7.807, 20.431], [1.837, 2.529, 20.362], [-7.528, 10.437, 20.417], [2.445, 6.919, 20.414], [-3.725, 5.499, 21.963], [0.033, 7.246, 21.945], [-6.851, 8.129, 21.961], [-7.473, 3.741, 21.949], [3.177, 4.609, 21.917], [-10.564, 6.363, 21.92], [-0.586, 2.844, 21.929], [-5.102, 3.467, 22.93], [-1.348, 5.214, 22.947], [-8.236, 6.094, 22.946], [-4.467, 7.867, 22.937], [1.828, 2.571, 22.849], [-7.547, 10.516, 22.953], [2.439, 6.947, 22.929], [-5.918, 5.724, 23.844], [-2.2, 7.554, 23.853], [-9.014, 8.385, 23.923], [-5.222, 10.187, 23.862], [0.993, 4.911, 23.775], [0.423, 0.51, 23.848], [-2.762, 3.16, 23.851], [-3.629, 5.455, 24.822], [0.11, 7.32, 24.688], [-6.697, 8.002, 24.757], [-7.315, 3.706, 24.94], [3.25, 4.545, 24.773], [-10.387, 6.364, 24.967], [-0.395, 2.829, 24.681]]}}], "run_times": ["structure search with the learned potential PET-MAD, 3 runs (189 to 206 atoms): 1,362 to 1,409 s each on 16 vCPUs (AMD EPYC).", "r²SCAN relaxation in our DFT code, 2 runs (189 to 206 atoms): 157 to 446 s each on 60 vCPUs (AMD EPYC, Intel Xeon).", "r²SCAN single point in our DFT code (189 atoms): 426 s on 60 vCPUs (AMD EPYC).", "r²SCAN single point in our DFT code (206 atoms): 211 s on 60 vCPUs (Intel Xeon)."]}